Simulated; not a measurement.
{"subject": "A step of wet etching: the Si–O bond of Si(NH₂)₃–OSiH₃, attacked in water by HF₂⁻, with 3 further water molecules", "context": "The cluster is a free molecule that stands for one site of silicon oxynitride, with no lattice to hold it. The etchant is met in buffered and dilute HF. Clusters and etchants are crossed systematically, so this needn't be a workable etch, and one step's rate isn't a film's etch rate.", "cluster_smiles": "N[Si:1](N)(N)[O:2][SiH3]", "etchant_smiles": "[F-:3].F", "numbered_atoms": "1 is the centre, 2 leaves it, and 3 or an atom like it attacks. Protons on N, O, S and halogens are free to move, so the names are of the starting forms.", "total_charge": -1, "method": {"search": "A learned potential (OrbMol-v2), with a correction for the solvent that we fitted to DFT, searched at random for the complexes, intermediates and saddles, with protons passing directly or by way of the other molecules. It kept only paths on which the named etchant breaks the named bond, though a water may bind the centre too, and which leave the cluster's other bonds whole. So an attack by another of the molecules, on another bond or on a capping group may be faster. Most of that search ran on a quicker network that we taught to copy the potential, which then refined the lowest. All structures are closed shells, so no path by way of radicals, or of the solid's own electrons and holes, was searched.", "structures_and_vibrations": "B3LYP-D4 in PySCF, in a C-PCM continuum of water with SMD's radii (but at least 2 Å for metals), then converged the lowest candidates, followed each saddle downhill to both its ends by relaxations in short steps, and gave the vibrations, by differences of its forces. Its basis is def2-SVP on H to F, and def2-TZVP on heavier atoms without the main groups' f functions, with diffuse functions on N, chalcogens and halogens. Every structure, vibration and energy here is from DFT or beyond. ", "energies": "Final energies are single points by PySCF, in the def2-TZVPD basis with density fitting, in SMD's continuum of water at 25 °C, with SMD18's radii for Br and I and at least 2 Å for each metal. Elements past Kr have def2's scalar-relativistic core potentials, and there is no other relativity, no spin–orbit coupling and no counterpoise correction. The second continuum is C-PCM, with 1.2 times the van der Waals radii (1.32 Å for H, and at least 2.4 Å for metals) and no surface tensions. The values in a vacuum are on the same structures. There most ions with two or more negative charges don't bind their last electrons, which only the basis holds in. CCSD(T) is a composite estimate of its basis limit in a vacuum, with ωB97M-V's solvation energy added: Hartree–Fock in quadruple zeta, MP2's correlation extrapolated from triple and quadruple zeta (both by PySCF), and Psi4's DLPNO-CCSD(T) less its local MP2 in triple zeta, with its normal cut-offs, but for a tight one on pairs and looser ones on triples. The bases are jun-cc-pV(n+d)Z for H, B to F and Al to Cl, cc-pwCVnZ for the d block, and aug-cc-pwCVnZ less its highest diffuse shell for the heavier p block, with core potentials from Cu on. The d block's outer cores and the heavier p block's d shells are correlated, and other cores are frozen. On 14 small reactions of ours, the local approximation was 0.014 eV (0.6% of their mean size) from canonical CCSD(T) on average, and at most 0.04 eV (3%), and bound every complex a little too weakly.", "charges_and_bond_orders": "Charges, Wiberg's bond orders (both in intrinsic atomic orbitals) and frontier levels are ωB97M-V's in SMD. Atoms are numbered by their lines in that point's own structure, and angles are in degrees.", "free_energies": "A free energy adds to each method's energy the zero-point and thermal terms of a rigid rotor and harmonic oscillator, with Grimme's free-rotor entropy for soft modes, at 1 mol/L. Each state is the lowest arrangement that was found for it, with no symmetry number or entropy of conformers, so values are for one bond. Changes of conformer and of hydrogen bonds, the moves of protons away from an intermediate's centre or within the reactants' and products' complexes, and a metal's uptake of water are all taken to be fast.", "barriers_and_rates": "The barrier is the largest rise in free energy along the path, from the separate reactants, their complex, or any intermediate that is reached before that rise's top. B3LYP-D4, with estimated thermal terms, judges which minima off the path are so reached. But where such a minimum seemed deep enough to raise the barrier, and its way in lay within about 30 kJ/mol of that top, ωB97M-V at 25 °C settles it for all methods. Every method's barrier is along the path that is lowest by ωB97M-V, which needn't be its own lowest. Rates are Eyring's, with no tunnelling or recrossing. The continuum is that of pure water at 25 °C at every temperature, which is a rough stand-in for a hot or concentrated bath, and its own entropy is counted in the energy. Bringing molecules together costs a gas's entropy here, so a barrier from the separate reactants probably grows too fast with temperature, by roughly 15 kJ/mol in 100 K, and these rates give no reliable activation energy."}, "known_errors": "These calculations missed their check against measurements, in every method. On 31 measured rates of molecules in water, ωB97M-V's barriers are 13 kJ/mol (17%) off on average, which is over a hundredfold in rate. It orders 49 of 53 clearly different pairs of molecules' rates rightly, but its differences are about as far off as the measured ones are large. Against 19 etch rates of Si, Ge and their compounds, each taken as one site's barrier, it's 27 kJ/mol (30%) off, and orders only 16 of 21 clear pairs rightly, so it doesn't predict selectivities. Its 22 activation energies are 30 kJ/mol (51%) too low on average. No molecule tested an oxidation, fluoride's attack on Si, or any bond of Si or Ge but Si–O, and nothing tested HfO₂, ZrO₂, a low-k film or any III–V compound but AlN. For Si–O bonds, ωB97M-V's barriers are 13 kJ/mol (19%) too high on average for four methylsiloxanes with H₃O⁺ and OH⁻, but 30 (30%) too low against six etch rates of silica. In our own tests, three new searches in place of the one, with an earlier and less thorough way of following them up, moved 102 barriers by 4 kJ/mol (6%) on average, 13 of them by over 10, and by at most 26. Converging and vibrating the structures again in a triple-zeta basis on every atom moved 21 smaller cases' barriers by 1.2 kJ/mol (1.4%) on average, and by at most 4. The forces leave out the grid's response. Adding it, on a finer grid, moved 34 structures' free energies by 0.3 kJ/mol on average (0.4% of a typical barrier), and by at most 3.", "separate_reactants": {"about": "The zero of every level is the cluster alone at 1 mol/L, and the etchant together with its waters at 1 mol/L, each in the continuum. The etchant's waters are arranged as in a further search, for forms with fewer hydrogen bonds, whose softer vibrations lower the free energy. ", "cluster": {"centre": "Si2", "centre's_charge": 1.79, "centre's_neighbours": [{"atoms": "Si2–O5", "group": "O(Si), which leaves", "length_ang": 1.659, "bond_order": 0.67, "charge": -1.03, "hydrogen_bonds_accepted": 0}, {"atoms": "Si2–N1", "group": "NH₂", "length_ang": 1.719, "bond_order": 0.79, "charge": -1.06, "hydrogen_bonds_accepted": 0, "angle_from_the_leaving_atom": 104}, {"atoms": "Si2–N3", "group": "NH₂", "length_ang": 1.704, "bond_order": 0.83, "charge": -1.06, "hydrogen_bonds_accepted": 0, "angle_from_the_leaving_atom": 118}, {"atoms": "Si2–N4", "group": "NH₂", "length_ang": 1.715, "bond_order": 0.81, "charge": -1.06, "hydrogen_bonds_accepted": 0, "angle_from_the_leaving_atom": 103}], "highest_filled_eV": -9.337, "lowest_empty_eV": 0.83}, "etchant_with_its_waters": {"molecules": "HF₂⁻ + 3 H₂O", "highest_filled_eV": -11.33, "imaginary_modes_counted_as_real_per_cm": ["52i"]}}, "mechanism": "associative: the centre takes a new group, and the bond breaks afterwards", "lowest_path_found": [{"point": "the reactants' complex", "molecules": "Si₂H₁₀N₃O⁺ + 2 F⁻ + 3 H₂O", "free_energy_at_25_C_kJ_per_mol": {"ωB97M-V": 33.1, "PBE0-D3(BJ)": 22.6, "r²SCAN-D4": 20.0, "LC-ωPBE-D3(BJ)": 29.2, "ωB97M-V in C-PCM": 43.1}, "energy_without_thermal_terms_by_ωB97M-V_kJ_per_mol": -48.5, "centre": "Si2", "centre's_charge": 1.83, "centre's_neighbours": [{"atoms": "Si2–O5", "group": "O(Si), which leaves", "length_ang": 1.627, "bond_order": 0.74, "charge": -1.01, "hydrogen_bonds_accepted": 0}, {"atoms": "Si2–N1", "group": "NH₃", "length_ang": 1.811, "bond_order": 0.58, "charge": -0.84, "hydrogen_bonds_accepted": 0, "angle_from_the_leaving_atom": 103}, {"atoms": "Si2–N3", "group": "NH₂", "length_ang": 1.685, "bond_order": 0.88, "charge": -1.05, "hydrogen_bonds_accepted": 0, "angle_from_the_leaving_atom": 108}, {"atoms": "Si2–N4", "group": "NH₂", "length_ang": 1.7, "bond_order": 0.84, "charge": -1.03, "hydrogen_bonds_accepted": 1, "angle_from_the_leaving_atom": 118}]}, {"point": "saddle 1", "what": "Between the two ends of its descents, Si2–F7 forms.", "unstable_mode_per_cm": "106i", "that_mode_mostly_changes": ["Si2–F7"], "free_energy_at_25_C_kJ_per_mol": {"ωB97M-V": 39.5, "PBE0-D3(BJ)": 41.7, "r²SCAN-D4": 31.4, "LC-ωPBE-D3(BJ)": 41.1, "ωB97M-V in C-PCM": 49.5}, "energy_without_thermal_terms_by_ωB97M-V_kJ_per_mol": -35.7, "centre": "Si2", "centre's_charge": 1.81, "centre's_neighbours": [{"atoms": "Si2–O5", "group": "O(Si), which leaves", "length_ang": 1.652, "bond_order": 0.69, "charge": -1.02, "hydrogen_bonds_accepted": 0}, {"atoms": "Si2–N1", "group": "NH₃", "length_ang": 1.838, "bond_order": 0.53, "charge": -0.81, "hydrogen_bonds_accepted": 0, "angle_from_the_leaving_atom": 98}, {"atoms": "Si2–N3", "group": "NH₂", "length_ang": 1.691, "bond_order": 0.86, "charge": -1.04, "hydrogen_bonds_accepted": 0, "angle_from_the_leaving_atom": 105}, {"atoms": "Si2–N4", "group": "NH₂", "length_ang": 1.699, "bond_order": 0.85, "charge": -1.05, "hydrogen_bonds_accepted": 0, "angle_from_the_leaving_atom": 105}, {"atoms": "Si2–F7", "group": "F", "length_ang": 2.491, "bond_order": 0.12, "charge": -0.71, "hydrogen_bonds_accepted": 2, "angle_from_the_leaving_atom": 171}]}, {"point": "intermediate 1", "what": "an adduct", "molecules": "Si₂H₁₀N₃OF + F⁻ + 3 H₂O", "free_energy_at_25_C_kJ_per_mol": {"ωB97M-V": -23.7, "PBE0-D3(BJ)": -20.6, "r²SCAN-D4": -32.1, "LC-ωPBE-D3(BJ)": -20.7, "ωB97M-V in C-PCM": -13.0}, "energy_without_thermal_terms_by_ωB97M-V_kJ_per_mol": -112.9, "centre": "Si2", "centre's_charge": 1.8, "centre's_neighbours": [{"atoms": "Si2–O5", "group": "O(Si), which leaves", "length_ang": 1.696, "bond_order": 0.62, "charge": -1.02, "hydrogen_bonds_accepted": 1}, {"atoms": "Si2–N1", "group": "NH₂", "length_ang": 1.716, "bond_order": 0.82, "charge": -1.04, "hydrogen_bonds_accepted": 0, "angle_from_the_leaving_atom": 118}, {"atoms": "Si2–N3", "group": "NH₃", "length_ang": 1.977, "bond_order": 0.43, "charge": -0.77, "hydrogen_bonds_accepted": 0, "angle_from_the_leaving_atom": 88}, {"atoms": "Si2–N4", "group": "NH₂", "length_ang": 1.745, "bond_order": 0.75, "charge": -1.02, "hydrogen_bonds_accepted": 1, "angle_from_the_leaving_atom": 115}, {"atoms": "Si2–F7", "group": "F", "length_ang": 1.727, "bond_order": 0.47, "charge": -0.64, "hydrogen_bonds_accepted": 0, "angle_from_the_leaving_atom": 91}], "imaginary_modes_counted_as_real_per_cm": ["47i"]}, {"point": "saddle 2", "what": "Between the two ends of its descents, H17 moves from N4 to O11 and H24 moves from O11 to F7.", "unstable_mode_per_cm": "942i", "that_mode_mostly_changes": ["N4–H17", "O11–H17"], "free_energy_at_25_C_kJ_per_mol": {"ωB97M-V": 49.8, "PBE0-D3(BJ)": 35.2, "r²SCAN-D4": 27.2, "LC-ωPBE-D3(BJ)": 43.7, "ωB97M-V in C-PCM": 49.2}, "energy_without_thermal_terms_by_ωB97M-V_kJ_per_mol": -22.1, "centre": "Si2", "centre's_charge": 1.8, "centre's_neighbours": [{"atoms": "Si2–O5", "group": "O(Si), which leaves", "length_ang": 1.762, "bond_order": 0.54, "charge": -1.05, "hydrogen_bonds_accepted": 0}, {"atoms": "Si2–N1", "group": "NH₂", "length_ang": 1.763, "bond_order": 0.73, "charge": -0.99, "hydrogen_bonds_accepted": 1, "angle_from_the_leaving_atom": 92}, {"atoms": "Si2–N3", "group": "NH₂", "length_ang": 1.753, "bond_order": 0.74, "charge": -1.0, "hydrogen_bonds_accepted": 1, "angle_from_the_leaving_atom": 91}, {"atoms": "Si2–N4", "group": "NH₂", "length_ang": 1.81, "bond_order": 0.62, "charge": -0.91, "hydrogen_bonds_accepted": 1, "angle_from_the_leaving_atom": 91}, {"atoms": "Si2–F8", "group": "F", "length_ang": 1.759, "bond_order": 0.45, "charge": -0.68, "hydrogen_bonds_accepted": 0, "angle_from_the_leaving_atom": 178}], "other_changing_bonds": [{"atoms": "N4–H17", "length_ang": 1.356, "bond_order": 0.38}, {"atoms": "F7–H24", "length_ang": 1.216, "bond_order": 0.34}, {"atoms": "O11–H17", "length_ang": 1.167, "bond_order": 0.48}, {"atoms": "O11–H24", "length_ang": 1.141, "bond_order": 0.5}], "other_imaginary_modes_counted_as_real_per_cm": ["74i"]}, {"point": "intermediate 2", "what": "an adduct", "molecules": "Si₂H₉N₃OF⁻ + HF + 3 H₂O", "free_energy_at_25_C_kJ_per_mol": {"ωB97M-V": 44.7, "PBE0-D3(BJ)": 34.9, "r²SCAN-D4": 29.4, "LC-ωPBE-D3(BJ)": 43.9, "ωB97M-V in C-PCM": 41.9}, "energy_without_thermal_terms_by_ωB97M-V_kJ_per_mol": -34.7, "centre": "Si2", "centre's_charge": 1.79, "centre's_neighbours": [{"atoms": "Si2–O5", "group": "O(Si), which leaves", "length_ang": 1.773, "bond_order": 0.52, "charge": -1.05, "hydrogen_bonds_accepted": 0}, {"atoms": "Si2–N1", "group": "NH₂", "length_ang": 1.772, "bond_order": 0.71, "charge": -0.99, "hydrogen_bonds_accepted": 1, "angle_from_the_leaving_atom": 92}, {"atoms": "Si2–N3", "group": "NH₂", "length_ang": 1.762, "bond_order": 0.72, "charge": -1.0, "hydrogen_bonds_accepted": 1, "angle_from_the_leaving_atom": 91}, {"atoms": "Si2–N4", "group": "NH₂", "length_ang": 1.774, "bond_order": 0.7, "charge": -0.98, "hydrogen_bonds_accepted": 1, "angle_from_the_leaving_atom": 92}, {"atoms": "Si2–F8", "group": "F", "length_ang": 1.767, "bond_order": 0.44, "charge": -0.69, "hydrogen_bonds_accepted": 0, "angle_from_the_leaving_atom": 179}], "imaginary_modes_counted_as_real_per_cm": ["43i"]}, {"point": "saddle 3", "what": "Between the two ends of its descents, Si2–O5 breaks and H23 moves from F7 to O5.", "unstable_mode_per_cm": "115i", "that_mode_mostly_changes": ["Si2–O5"], "free_energy_at_25_C_kJ_per_mol": {"ωB97M-V": 59.2, "PBE0-D3(BJ)": 59.1, "r²SCAN-D4": 49.4, "LC-ωPBE-D3(BJ)": 66.9, "ωB97M-V in C-PCM": 62.7}, "energy_without_thermal_terms_by_ωB97M-V_kJ_per_mol": -31.1, "centre": "Si2", "centre's_charge": 1.82, "centre's_neighbours": [{"atoms": "Si2–O5", "group": "OH(Si), which leaves", "length_ang": 2.302, "bond_order": 0.2, "charge": -0.9, "hydrogen_bonds_accepted": 0}, {"atoms": "Si2–N1", "group": "NH₂", "length_ang": 1.737, "bond_order": 0.76, "charge": -1.01, "hydrogen_bonds_accepted": 1, "angle_from_the_leaving_atom": 83}, {"atoms": "Si2–N3", "group": "NH₂", "length_ang": 1.724, "bond_order": 0.79, "charge": -1.05, "hydrogen_bonds_accepted": 0, "angle_from_the_leaving_atom": 82}, {"atoms": "Si2–N4", "group": "NH₂", "length_ang": 1.737, "bond_order": 0.76, "charge": -1.02, "hydrogen_bonds_accepted": 1, "angle_from_the_leaving_atom": 82}, {"atoms": "Si2–F8", "group": "F", "length_ang": 1.67, "bond_order": 0.55, "charge": -0.63, "hydrogen_bonds_accepted": 0, "angle_from_the_leaving_atom": 178}], "other_changing_bonds": [{"atoms": "O5–H23", "length_ang": 1.043, "bond_order": 0.62}, {"atoms": "F7–H23", "length_ang": 1.411, "bond_order": 0.21}]}, {"point": "the products' complex", "molecules": "SiH₉N₃OF⁺ + SiH₃O⁻ + F⁻ + 2 H₂O", "free_energy_at_25_C_kJ_per_mol": {"ωB97M-V": 3.8, "PBE0-D3(BJ)": -3.0, "r²SCAN-D4": -15.2, "LC-ωPBE-D3(BJ)": 3.4, "ωB97M-V in C-PCM": 8.4}, "energy_without_thermal_terms_by_ωB97M-V_kJ_per_mol": -93.4, "centre": "Si2", "centre's_charge": 1.84, "centre's_neighbours": [{"atoms": "Si2–O5", "group": "O(Si), which leaves", "length_ang": 3.776, "bond_order": 0, "charge": -1.05, "hydrogen_bonds_accepted": 3}, {"atoms": "Si2–N1", "group": "NH₃", "length_ang": 1.842, "bond_order": 0.54, "charge": -0.82, "hydrogen_bonds_accepted": 0}, {"atoms": "Si2–N3", "group": "NH₂", "length_ang": 1.702, "bond_order": 0.86, "charge": -1.04, "hydrogen_bonds_accepted": 0}, {"atoms": "Si2–N4", "group": "NH₃", "length_ang": 1.946, "bond_order": 0.46, "charge": -0.8, "hydrogen_bonds_accepted": 0}, {"atoms": "Si2–F8", "group": "F", "length_ang": 1.711, "bond_order": 0.5, "charge": -0.65, "hydrogen_bonds_accepted": 0}, {"atoms": "Si2–O10", "group": "OH", "length_ang": 1.673, "bond_order": 0.72, "charge": -0.92, "hydrogen_bonds_accepted": 0}]}], "another_path": {"mechanism": "associative: the centre takes a new group, and the bond breaks afterwards", "points": ["the reactants' complex", {"point": "saddle 4", "what": "Between the two ends of its descents, Si2–O10 forms and H25 moves from O10 to F8.", "unstable_mode_per_cm": "57i", "that_mode_mostly_changes": ["Si2–O10"], "free_energy_at_25_C_kJ_per_mol": {"ωB97M-V": 69.4, "PBE0-D3(BJ)": 66.5, "r²SCAN-D4": 58.7, "LC-ωPBE-D3(BJ)": 69.4, "ωB97M-V in C-PCM": 72.8}, "energy_without_thermal_terms_by_ωB97M-V_kJ_per_mol": -21.5, "centre": "Si2", "centre's_charge": 1.79, "centre's_neighbours": [{"atoms": "Si2–O5", "group": "O(Si), which leaves", "length_ang": 1.634, "bond_order": 0.72, "charge": -1.01, "hydrogen_bonds_accepted": 0}, {"atoms": "Si2–N1", "group": "NH₃", "length_ang": 1.841, "bond_order": 0.57, "charge": -0.81, "hydrogen_bonds_accepted": 0, "angle_from_the_leaving_atom": 100}, {"atoms": "Si2–N3", "group": "NH₂", "length_ang": 1.697, "bond_order": 0.87, "charge": -1.05, "hydrogen_bonds_accepted": 0, "angle_from_the_leaving_atom": 116}, {"atoms": "Si2–N4", "group": "NH₂", "length_ang": 1.721, "bond_order": 0.79, "charge": -1.02, "hydrogen_bonds_accepted": 1, "angle_from_the_leaving_atom": 116}, {"atoms": "Si2–O10", "group": "OH₂", "length_ang": 2.593, "bond_order": 0.12, "charge": -0.79, "hydrogen_bonds_accepted": 0, "angle_from_the_leaving_atom": 81}]}, {"point": "intermediate 3", "what": "an adduct", "molecules": "Si₂H₁₁N₃O₂ + HF₂⁻ + 2 H₂O", "free_energy_at_25_C_kJ_per_mol": {"ωB97M-V": 7.4, "PBE0-D3(BJ)": 4.8, "r²SCAN-D4": -1.7, "LC-ωPBE-D3(BJ)": 7.5, "ωB97M-V in C-PCM": 10.5}, "energy_without_thermal_terms_by_ωB97M-V_kJ_per_mol": -79.1, "centre": "Si2", "centre's_charge": 1.76, "centre's_neighbours": [{"atoms": "Si2–O5", "group": "O(Si), which leaves", "length_ang": 1.744, "bond_order": 0.56, "charge": -1.04, "hydrogen_bonds_accepted": 0}, {"atoms": "Si2–N1", "group": "NH₃", "length_ang": 2.028, "bond_order": 0.4, "charge": -0.77, "hydrogen_bonds_accepted": 0, "angle_from_the_leaving_atom": 176}, {"atoms": "Si2–N3", "group": "NH₂", "length_ang": 1.755, "bond_order": 0.73, "charge": -1.01, "hydrogen_bonds_accepted": 1, "angle_from_the_leaving_atom": 94}, {"atoms": "Si2–N4", "group": "NH₂", "length_ang": 1.726, "bond_order": 0.8, "charge": -1.04, "hydrogen_bonds_accepted": 0, "angle_from_the_leaving_atom": 95}, {"atoms": "Si2–O10", "group": "OH", "length_ang": 1.7, "bond_order": 0.65, "charge": -0.89, "hydrogen_bonds_accepted": 1, "angle_from_the_leaving_atom": 92}]}, {"point": "saddle 5", "what": "Between the two ends of its descents, H24 moves from O9 to N4.", "unstable_mode_per_cm": "911i", "that_mode_mostly_changes": ["N4–H24", "O9–H24"], "free_energy_at_25_C_kJ_per_mol": {"ωB97M-V": 36.9, "PBE0-D3(BJ)": 24.0, "r²SCAN-D4": 13.0, "LC-ωPBE-D3(BJ)": 28.2, "ωB97M-V in C-PCM": 40.1}, "energy_without_thermal_terms_by_ωB97M-V_kJ_per_mol": -50.5, "centre": "Si2", "centre's_charge": 1.77, "centre's_neighbours": [{"atoms": "Si2–O5", "group": "O(Si), which leaves", "length_ang": 1.754, "bond_order": 0.56, "charge": -1.02, "hydrogen_bonds_accepted": 1}, {"atoms": "Si2–N1", "group": "NH₂", "length_ang": 1.717, "bond_order": 0.83, "charge": -1.03, "hydrogen_bonds_accepted": 0, "angle_from_the_leaving_atom": 95}, {"atoms": "Si2–N3", "group": "NH₃", "length_ang": 1.996, "bond_order": 0.42, "charge": -0.78, "hydrogen_bonds_accepted": 0, "angle_from_the_leaving_atom": 176}, {"atoms": "Si2–N4", "group": "NH₂", "length_ang": 1.805, "bond_order": 0.61, "charge": -0.91, "hydrogen_bonds_accepted": 1, "angle_from_the_leaving_atom": 91}, {"atoms": "Si2–O10", "group": "OH", "length_ang": 1.684, "bond_order": 0.7, "charge": -0.92, "hydrogen_bonds_accepted": 0, "angle_from_the_leaving_atom": 94}], "other_changing_bonds": [{"atoms": "N4–H24", "length_ang": 1.333, "bond_order": 0.4}, {"atoms": "O9–H24", "length_ang": 1.187, "bond_order": 0.46}]}, {"point": "intermediate 4", "what": "an adduct", "molecules": "Si₂H₁₂N₃O₂⁺ + 2 F⁻ + 2 H₂O", "free_energy_at_25_C_kJ_per_mol": {"ωB97M-V": 0.2, "PBE0-D3(BJ)": -3.6, "r²SCAN-D4": -14.4, "LC-ωPBE-D3(BJ)": -4.4, "ωB97M-V in C-PCM": 5.5}, "energy_without_thermal_terms_by_ωB97M-V_kJ_per_mol": -104.4, "centre": "Si2", "centre's_charge": 1.77, "centre's_neighbours": [{"atoms": "Si2–O5", "group": "O(Si), which leaves", "length_ang": 1.682, "bond_order": 0.62, "charge": -1.02, "hydrogen_bonds_accepted": 1}, {"atoms": "Si2–N1", "group": "NH₂", "length_ang": 1.711, "bond_order": 0.84, "charge": -1.04, "hydrogen_bonds_accepted": 0, "angle_from_the_leaving_atom": 119}, {"atoms": "Si2–N3", "group": "NH₃", "length_ang": 1.99, "bond_order": 0.42, "charge": -0.76, "hydrogen_bonds_accepted": 0, "angle_from_the_leaving_atom": 88}, {"atoms": "Si2–N4", "group": "NH₃", "length_ang": 1.922, "bond_order": 0.49, "charge": -0.79, "hydrogen_bonds_accepted": 0, "angle_from_the_leaving_atom": 91}, {"atoms": "Si2–O10", "group": "OH", "length_ang": 1.653, "bond_order": 0.75, "charge": -0.94, "hydrogen_bonds_accepted": 0, "angle_from_the_leaving_atom": 114}]}, {"point": "saddle 6", "what": "Between the two ends of its descents, Si2–F8 forms.", "unstable_mode_per_cm": "112i", "that_mode_mostly_changes": ["Si2–F8"], "free_energy_at_25_C_kJ_per_mol": {"ωB97M-V": 40.6, "PBE0-D3(BJ)": 44.9, "r²SCAN-D4": 29.0, "LC-ωPBE-D3(BJ)": 42.0, "ωB97M-V in C-PCM": 53.1}, "energy_without_thermal_terms_by_ωB97M-V_kJ_per_mol": -72.2, "centre": "Si2", "centre's_charge": 1.79, "centre's_neighbours": [{"atoms": "Si2–O5", "group": "O(Si), which leaves", "length_ang": 1.69, "bond_order": 0.66, "charge": -1.02, "hydrogen_bonds_accepted": 0}, {"atoms": "Si2–N1", "group": "NH₃", "length_ang": 1.951, "bond_order": 0.46, "charge": -0.76, "hydrogen_bonds_accepted": 0, "angle_from_the_leaving_atom": 87}, {"atoms": "Si2–N3", "group": "NH₂", "length_ang": 1.746, "bond_order": 0.74, "charge": -1.03, "hydrogen_bonds_accepted": 1, "angle_from_the_leaving_atom": 111}, {"atoms": "Si2–N4", "group": "NH₃", "length_ang": 1.898, "bond_order": 0.5, "charge": -0.77, "hydrogen_bonds_accepted": 0, "angle_from_the_leaving_atom": 146}, {"atoms": "Si2–F8", "group": "F", "length_ang": 2.676, "bond_order": 0.08, "charge": -0.77, "hydrogen_bonds_accepted": 1, "angle_from_the_leaving_atom": 78}, {"atoms": "Si2–O10", "group": "OH", "length_ang": 1.718, "bond_order": 0.65, "charge": -0.94, "hydrogen_bonds_accepted": 0, "angle_from_the_leaving_atom": 94}]}, {"point": "intermediate 5", "what": "an adduct", "molecules": "Si₂H₁₂N₃O₂F + F⁻ + 2 H₂O", "free_energy_at_25_C_kJ_per_mol": {"ωB97M-V": -17.7, "PBE0-D3(BJ)": -11.1, "r²SCAN-D4": -29.1, "LC-ωPBE-D3(BJ)": -14.2, "ωB97M-V in C-PCM": -4.3}, "energy_without_thermal_terms_by_ωB97M-V_kJ_per_mol": -130.5, "centre": "Si2", "centre's_charge": 1.77, "centre's_neighbours": [{"atoms": "Si2–O5", "group": "O(Si), which leaves", "length_ang": 1.746, "bond_order": 0.57, "charge": -1.03, "hydrogen_bonds_accepted": 0}, {"atoms": "Si2–N1", "group": "NH₃", "length_ang": 1.994, "bond_order": 0.43, "charge": -0.76, "hydrogen_bonds_accepted": 0, "angle_from_the_leaving_atom": 88}, {"atoms": "Si2–N3", "group": "NH₂", "length_ang": 1.824, "bond_order": 0.63, "charge": -1.01, "hydrogen_bonds_accepted": 1, "angle_from_the_leaving_atom": 96}, {"atoms": "Si2–N4", "group": "NH₃", "length_ang": 1.968, "bond_order": 0.44, "charge": -0.76, "hydrogen_bonds_accepted": 0, "angle_from_the_leaving_atom": 175}, {"atoms": "Si2–F8", "group": "F", "length_ang": 1.769, "bond_order": 0.44, "charge": -0.63, "hydrogen_bonds_accepted": 1, "angle_from_the_leaving_atom": 91}, {"atoms": "Si2–O10", "group": "OH", "length_ang": 1.744, "bond_order": 0.61, "charge": -0.96, "hydrogen_bonds_accepted": 0, "angle_from_the_leaving_atom": 95}]}, {"point": "saddle 7", "what": "Between the two ends of its descents, Si2–O5 breaks.", "unstable_mode_per_cm": "152i", "that_mode_mostly_changes": ["Si2–O5"], "free_energy_at_25_C_kJ_per_mol": {"ωB97M-V": 45.9, "PBE0-D3(BJ)": 48.6, "r²SCAN-D4": 31.8, "LC-ωPBE-D3(BJ)": 50.6, "ωB97M-V in C-PCM": 55.4}, "energy_without_thermal_terms_by_ωB97M-V_kJ_per_mol": -62.1, "centre": "Si2", "centre's_charge": 1.81, "centre's_neighbours": [{"atoms": "Si2–O5", "group": "O(Si), which leaves", "length_ang": 2.594, "bond_order": 0.13, "charge": -1.1, "hydrogen_bonds_accepted": 1}, {"atoms": "Si2–N1", "group": "NH₃", "length_ang": 1.922, "bond_order": 0.48, "charge": -0.77, "hydrogen_bonds_accepted": 0, "angle_from_the_leaving_atom": 76}, {"atoms": "Si2–N3", "group": "NH₂", "length_ang": 1.735, "bond_order": 0.81, "charge": -1.02, "hydrogen_bonds_accepted": 0, "angle_from_the_leaving_atom": 86}, {"atoms": "Si2–N4", "group": "NH₃", "length_ang": 1.899, "bond_order": 0.51, "charge": -0.77, "hydrogen_bonds_accepted": 0, "angle_from_the_leaving_atom": 69}, {"atoms": "Si2–F8", "group": "F", "length_ang": 1.698, "bond_order": 0.52, "charge": -0.64, "hydrogen_bonds_accepted": 0, "angle_from_the_leaving_atom": 95}, {"atoms": "Si2–O10", "group": "OH", "length_ang": 1.698, "bond_order": 0.64, "charge": -0.91, "hydrogen_bonds_accepted": 1, "angle_from_the_leaving_atom": 160}]}, "the products' complex"]}, "net_reaction": {"about": "That bond's reaction with the neutral reagent, between separate molecules in the continuum with no explicit water, each at 1 mol/L but for water, which is pure. Against eight measured equilibria, ωB97M-V's net reactions are 28 kJ/mol (109%) too favourable for the four in which HF replaces a borate's OH, and 6 (47%) off on average for the rest. Against the NBS tables (Wagman et al., J. Phys. Chem. Ref. Data 11, Suppl. 2, 1982), ωB97M-V in SMD hydrates a lone HF 14 kJ/mol (43%) too weakly, and a water 4 kJ/mol (16%) too strongly, which by itself makes the side with HF too high.", "smiles": "F + N[Si](N)(N)O[SiH3] >> N[Si](N)(N)F + O[SiH3]", "free_energy_at_25_C_kJ_per_mol": {"ωB97M-V": -39.3, "PBE0-D3(BJ)": -36.9, "r²SCAN-D4": -40.5, "LC-ωPBE-D3(BJ)": -37.2, "CCSD(T)": -36.2, "ωB97M-V in C-PCM": -35.8}, "energy_without_thermal_terms_by_ωB97M-V_kJ_per_mol": -28.2}, "other_saddles_or_held_points": {"about": "These are the structures' own B3LYP-D4 energies, with no thermal terms, above the reactants' complex. None is on the paths above.", "list": [{"between": ["an adduct", "an adduct"], "is_a_saddle": true, "energy_kJ_per_mol": -25.5, "changing_bonds_ang": ["O–H 1.22", "O–H 1.21"]}, {"between": ["intermediate 5", "an adduct"], "is_a_saddle": true, "energy_kJ_per_mol": -23.4, "changing_bonds_ang": ["N–H 1.27", "O–H 1.24"]}, {"between": ["the products' complex", "an adduct"], "is_a_saddle": true, "energy_kJ_per_mol": 28.3, "changing_bonds_ang": ["Si–O 2.82"]}, {"between": ["intermediate 1", "an adduct"], "is_a_saddle": true, "energy_kJ_per_mol": 39.9, "changing_bonds_ang": ["Si–O 2.31"]}, {"between": ["intermediate 5", "an adduct"], "is_a_saddle": true, "energy_kJ_per_mol": 41.1, "changing_bonds_ang": ["N–H 1.33", "O–H 1.19"]}, {"between": ["the products' complex", "an adduct"], "is_a_saddle": true, "energy_kJ_per_mol": 44.9, "changing_bonds_ang": ["Si–O 2.29"]}]}, "starts_in_the_search": 9249, "series": ["Si–OSiH₃, with OH or NH₂ on the centre, in which what changes is the number of NH₂ groups on the centre", "Si(NH₂)₃ bound to SiH₃ through a bridge, in which what changes is the bridge", "Si(NH₂)₃–OSiH₃ with each etchant"], "structures_ang": {"the separate cluster": ["N 0.515 0.556 1.552", "Si 0.456 -0.465 0.170", "N 1.905 -0.155 -0.669", "N 0.337 -2.172 0.287", "O -0.969 -0.055 -0.574", "Si -1.861 1.277 -0.934", "H 1.341 0.540 2.148", "H -0.322 0.682 2.118", "H 2.292 0.783 -0.733", "H 2.198 -0.735 -1.451", "H 1.093 -2.695 0.724", "H -0.562 -2.594 0.513", "H -2.486 1.834 0.292", "H -1.013 2.325 -1.558", "H -2.925 0.875 -1.884"], "the reactants' complex": ["N -0.022 0.014 -1.302", "Si -0.687 -1.134 -0.068", "N -0.646 -2.745 -0.560", "N 0.318 -0.899 1.282", "O -2.245 -0.678 0.047", "Si -3.376 0.368 0.633", "F 0.216 2.479 -0.404", "F 2.521 -0.364 -1.961", "O 2.772 2.167 -1.156", "O 3.031 -1.562 0.315", "O 0.222 2.053 2.138", "H -0.594 0.018 -2.154", "H 0.010 1.022 -0.950", "H -1.371 -3.144 -1.150", "H 0.231 -3.256 -0.630", "H 0.192 -1.541 2.065", "H 0.432 0.059 1.636", "H -4.580 -0.409 1.005", "H -2.839 1.072 1.823", "H -3.719 1.355 -0.417", "H 0.976 -0.209 -1.598", "H 1.846 2.347 -0.862", "H 2.739 1.230 -1.473", "H 2.918 -1.131 -0.573", "H 2.167 -1.384 0.747", "H -0.707 2.019 2.410", "H 0.194 2.256 1.158"], "saddle 1": ["N 1.674 0.134 0.595", "Si 0.410 0.171 -0.739", "N 0.792 1.292 -1.946", "N -1.182 0.027 -0.164", "O 0.749 -1.305 -1.398", "Si 0.182 -2.576 -2.263", "F 0.188 2.324 0.494", "F 0.616 -0.973 2.736", "O -0.431 1.494 2.958", "O -1.716 3.650 -0.639", "O -0.993 -2.622 1.548", "H 1.888 1.096 0.882", "H 2.545 -0.320 0.301", "H 1.279 0.997 -2.788", "H 0.873 2.285 -1.754", "H -1.565 0.799 0.374", "H -1.422 -0.866 0.272", "H 0.295 -2.293 -3.715", "H 1.000 -3.767 -1.933", "H -1.239 -2.848 -1.934", "H 1.310 -0.368 1.464", "H -0.085 0.569 2.937", "H -0.227 1.843 2.055", "H -1.978 3.113 -1.400", "H -0.979 3.132 -0.206", "H -1.593 -2.984 2.216", "H -0.390 -2.002 2.049"], "intermediate 1": ["N 1.353 2.029 -1.595", "Si 0.130 0.889 -1.209", "N 0.724 0.920 0.676", "N -1.492 1.237 -0.665", "O 0.528 -0.759 -1.233", "Si 0.289 -1.861 -2.439", "F -0.399 0.823 -2.852", "F -0.518 -0.995 2.400", "O -0.335 0.780 4.288", "O -2.441 -1.181 0.580", "O 1.346 -2.317 1.094", "H 1.471 2.390 -2.536", "H 2.006 2.438 -0.934", "H 0.628 1.847 1.102", "H 0.205 0.256 1.280", "H -2.144 1.572 -1.372", "H -1.626 1.768 0.194", "H 0.757 -3.166 -1.910", "H 1.081 -1.542 -3.652", "H -1.142 -1.989 -2.803", "H 0.661 -1.901 1.678", "H -0.399 0.097 3.564", "H 0.345 1.397 3.982", "H -1.765 -1.173 1.302", "H -2.189 -0.387 0.047", "H 1.213 -1.839 0.253", "H 1.712 0.666 0.759"], "saddle 2": ["N -0.183 -1.867 -0.395", "Si 0.848 -0.439 -0.468", "N 2.578 -0.457 -0.751", "N 0.065 1.191 -0.390", "O 1.087 -0.436 1.277", "Si 0.237 -0.512 2.654", "F -3.418 1.981 -2.097", "F 0.572 -0.381 -2.204", "O 3.476 2.202 -0.774", "O -2.821 -1.436 0.315", "O -2.439 1.231 -0.088", "H -1.870 -1.607 0.033", "H 0.045 -2.534 0.342", "H 3.129 1.264 -0.764", "H 2.891 -0.802 -1.656", "H 0.425 1.762 0.377", "H -1.280 1.190 -0.223", "H 1.138 -0.245 3.807", "H -0.376 -1.855 2.860", "H -0.866 0.489 2.692", "H -0.289 -2.373 -1.273", "H 3.155 -0.853 -0.010", "H 2.689 2.753 -0.651", "H -2.916 1.582 -1.063", "H 0.196 1.722 -1.253", "H -2.706 0.289 0.064", "H -3.368 -1.860 -0.363"], "intermediate 2": ["N -0.142 -1.849 -0.406", "Si 0.880 -0.403 -0.468", "N 2.618 -0.491 -0.739", "N 0.120 1.199 -0.386", "O 1.121 -0.430 1.288", "Si 0.251 -0.431 2.653", "F -3.632 2.051 -1.966", "F 0.627 -0.360 -2.217", "O 3.577 2.127 -0.769", "O -2.793 -1.516 0.230", "O -2.555 1.170 -0.014", "H -1.822 -1.640 -0.025", "H 0.100 -2.510 0.331", "H 3.214 1.191 -0.759", "H 2.916 -0.867 -1.637", "H 0.438 1.781 0.388", "H -1.542 1.179 -0.149", "H 1.165 -0.331 3.823", "H -0.549 -1.679 2.813", "H -0.701 0.714 2.725", "H -0.209 -2.359 -1.286", "H 3.165 -0.919 0.007", "H 2.794 2.688 -0.662", "H -3.162 1.659 -1.128", "H 0.186 1.741 -1.247", "H -2.767 0.205 0.088", "H -3.298 -1.921 -0.492"], "saddle 3": ["N -1.625 0.413 0.053", "Si -0.493 1.336 -0.886", "N -0.497 1.159 -2.601", "N 0.970 1.838 -0.094", "O 0.628 -0.671 -0.989", "Si 0.284 -1.864 -2.092", "F 1.679 -1.511 1.062", "F -1.329 2.776 -0.763", "O -1.210 0.322 2.842", "O -0.493 -2.413 2.307", "O 1.527 0.748 2.454", "H -2.582 0.762 -0.004", "H -1.636 -0.596 -0.080", "H 0.351 0.866 -3.081", "H -0.945 1.907 -3.128", "H 1.828 1.418 -0.448", "H 1.091 2.851 -0.076", "H -1.180 -2.067 -2.207", "H 0.837 -1.510 -3.420", "H 0.914 -3.123 -1.621", "H -0.864 -1.550 2.587", "H -1.392 0.420 1.868", "H 1.083 -0.997 -0.109", "H 0.335 -2.150 1.835", "H -0.247 0.518 2.892", "H 1.673 -0.149 2.062", "H 1.294 1.266 1.639"], "the products' complex": ["N 0.166 -1.408 -0.185", "Si 1.187 -0.604 -1.491", "N 0.588 0.745 -2.339", "N 1.880 0.549 -0.084", "O -1.686 0.311 0.783", "Si -3.248 0.175 0.422", "F 1.798 -1.302 1.963", "F 0.553 -1.690 -2.650", "O -0.343 -0.238 3.090", "O 2.723 -1.259 -1.585", "O -0.251 2.486 0.597", "H 0.746 -1.595 0.669", "H -0.264 -2.281 -0.499", "H 0.678 1.710 -2.037", "H 2.806 -1.978 -2.229", "H 2.746 1.012 -0.369", "H 1.215 1.290 0.199", "H -3.826 1.436 -0.142", "H -4.097 -0.172 1.606", "H -3.510 -0.892 -0.596", "H -0.615 -0.761 0.150", "H 0.094 0.651 -3.221", "H -0.891 -0.036 2.289", "H 2.082 -0.018 0.765", "H 0.486 -0.638 2.716", "H -0.163 2.829 1.497", "H -0.855 1.682 0.682"], "saddle 4": ["N -0.988 2.131 -0.106", "Si -0.694 0.337 0.181", "N 0.713 0.427 1.126", "N -0.618 -0.189 -1.455", "O -2.065 -0.044 0.984", "Si -2.785 -1.174 1.941", "F 1.110 3.201 -1.130", "F 2.279 -2.046 0.905", "O 1.886 1.005 -2.290", "O -0.219 -2.169 0.648", "O 3.662 -0.620 -0.809", "H -0.120 2.619 -0.548", "H -1.197 2.623 0.771", "H 1.264 1.281 1.049", "H -0.489 -2.819 -0.015", "H -1.309 0.208 -2.095", "H -0.550 -1.190 -1.623", "H -4.049 -0.567 2.425", "H -3.109 -2.399 1.175", "H -1.938 -1.510 3.109", "H -1.788 2.308 -0.724", "H 1.332 -0.383 1.211", "H 1.683 1.888 -1.870", "H 3.114 -1.153 -0.173", "H 0.789 -2.231 0.714", "H 3.029 -0.038 -1.285", "H 1.056 0.502 -2.114"], "intermediate 3": ["N -0.637 -0.610 -1.300", "Si -0.596 0.757 0.198", "N -0.478 -0.601 1.304", "N -2.099 1.354 -0.406", "O -0.450 1.962 1.450", "Si -1.296 2.550 2.705", "F 1.244 -4.425 -2.551", "F 1.694 -2.382 -1.524", "O 2.567 0.039 -2.351", "O 0.862 1.247 -0.524", "O 2.126 -1.727 1.075", "H -0.633 -0.151 -2.214", "H 0.172 -1.251 -1.298", "H -0.944 -1.473 1.055", "H 1.443 -3.523 -2.098", "H -2.553 1.029 -1.254", "H -2.489 2.235 -0.086", "H -1.745 1.465 3.623", "H -2.509 3.289 2.257", "H -0.442 3.488 3.478", "H -1.477 -1.195 -1.275", "H -0.663 -0.404 2.285", "H 2.337 -0.892 -2.141", "H 1.252 -1.280 1.225", "H 1.267 1.985 -0.046", "H 2.053 -2.030 0.144", "H 1.993 0.544 -1.731"], "saddle 5": ["N -1.560 -1.413 -1.462", "Si -0.660 -0.403 -0.405", "N -2.163 -0.516 0.903", "N 0.392 -1.096 0.888", "O 0.711 -0.226 -1.485", "Si 0.987 -0.143 -3.093", "F -1.653 0.952 3.189", "F 1.885 2.483 1.823", "O 0.728 0.533 2.779", "O -0.904 1.257 -0.269", "O 2.853 1.271 -0.270", "H -1.162 -1.840 -2.292", "H -0.258 0.771 3.004", "H -2.379 -1.473 1.198", "H 2.471 1.744 0.520", "H -0.019 -1.905 1.362", "H 1.300 -1.397 0.528", "H 0.252 0.990 -3.718", "H 2.440 0.052 -3.315", "H 0.565 -1.396 -3.777", "H -2.461 -1.820 -1.230", "H -1.989 0.042 1.770", "H -0.273 1.783 -0.780", "H 0.614 -0.228 1.876", "H 1.195 1.378 2.402", "H -3.024 -0.144 0.491", "H 2.114 0.746 -0.635"], "intermediate 4": ["N 0.696 -0.629 2.141", "Si -0.212 -0.126 0.781", "N -1.877 -0.607 1.758", "N 1.394 0.332 -0.170", "O -0.632 -1.259 -0.389", "Si -0.381 -2.866 -0.631", "F 2.501 2.634 0.742", "F 0.858 1.571 -2.644", "O 0.497 3.304 -0.721", "O -0.910 1.355 0.549", "O -1.331 0.200 -2.808", "H 1.704 -0.525 2.207", "H 0.647 2.745 -1.532", "H -2.693 -0.479 1.152", "H -1.252 -0.342 -2.002", "H 2.047 -0.454 -0.226", "H 1.205 0.635 -1.147", "H -0.959 -3.655 0.487", "H -1.046 -3.242 -1.899", "H 1.072 -3.159 -0.724", "H 0.294 -0.951 3.016", "H -1.902 -1.579 2.080", "H -0.413 2.078 0.081", "H 1.908 1.139 0.267", "H 1.316 3.148 -0.159", "H -2.033 -0.018 2.582", "H -0.497 0.751 -2.791"], "saddle 6": ["N 0.117 0.409 1.171", "Si -0.719 0.259 -0.586", "N -2.269 -0.138 0.113", "N 0.130 -1.434 -0.717", "O -0.524 1.933 -0.711", "Si 0.620 3.018 -1.148", "F 0.775 -2.210 1.837", "F 1.930 0.498 -0.886", "O -1.901 -2.474 1.820", "O -1.013 0.047 -2.265", "O 3.107 -1.128 0.846", "H -0.400 1.048 1.780", "H 0.259 -0.488 1.670", "H -3.038 -0.229 -0.550", "H -1.331 0.853 -2.695", "H 1.026 -1.262 -1.188", "H -0.422 -2.078 -1.289", "H -0.087 4.327 -1.249", "H 1.218 2.744 -2.477", "H 1.681 3.184 -0.125", "H 1.049 0.808 1.019", "H -2.585 0.446 0.888", "H -0.917 -2.452 1.906", "H 0.348 -1.893 0.192", "H -2.096 -1.725 1.206", "H 2.327 -1.565 1.259", "H 2.715 -0.500 0.181"], "intermediate 5": ["N 0.211 0.406 1.209", "Si -0.362 0.243 -0.694", "N -2.017 -0.156 -0.038", "N 0.039 -1.683 -0.693", "O -0.574 1.976 -0.718", "Si 0.445 3.211 -1.005", "F 0.886 -2.214 1.904", "F 1.373 0.412 -0.995", "O -1.864 -2.096 1.991", "O -0.708 0.026 -2.390", "O 3.077 -1.260 0.690", "H -0.532 0.817 1.777", "H 0.465 -0.499 1.645", "H -2.648 -0.483 -0.770", "H -1.078 0.830 -2.776", "H 0.767 -1.900 -1.377", "H -0.788 -2.223 -0.956", "H -0.325 4.480 -0.912", "H 1.058 3.156 -2.361", "H 1.550 3.283 -0.009", "H 1.025 1.017 1.298", "H -2.475 0.658 0.375", "H -0.892 -2.231 2.061", "H 0.360 -2.044 0.225", "H -1.960 -1.407 1.266", "H 2.322 -1.662 1.190", "H 2.645 -0.655 0.060"], "saddle 7": ["N 0.351 -1.337 0.148", "Si 0.371 0.096 -1.134", "N -0.762 -0.765 -2.126", "N 0.841 1.303 0.256", "O -1.666 0.639 0.377", "Si -3.139 0.573 -0.247", "F 1.688 -0.319 2.328", "F 0.211 1.485 -2.098", "O 3.739 -0.629 0.646", "O 1.959 -0.307 -1.577", "O -0.952 0.124 2.915", "H 0.926 -1.154 0.995", "H 0.671 -2.215 -0.269", "H -1.317 -1.530 -1.753", "H 2.344 0.261 -2.259", "H 1.497 2.012 -0.081", "H -0.029 1.758 0.554", "H -3.296 1.346 -1.523", "H -4.183 1.127 0.679", "H -3.612 -0.815 -0.570", "H -0.609 -1.472 0.477", "H -1.306 -0.236 -2.802", "H 3.220 -0.530 -0.180", "H 1.253 0.846 1.095", "H 3.056 -0.527 1.354", "H -1.268 0.315 1.985", "H 0.011 -0.048 2.810"]}, "run_times": ["search by a learned potential (OrbMol-v2) plus a model of solvation (27 atoms): 980 s on 32 vCPUs (AMD EPYC).", "convergence of saddles, with the descents to their ends, by B3LYP-D4 in C-PCM water, in PySCF, 14 runs (27 atoms): 247 to 792 s each on 8 vCPUs (AMD EPYC, Intel Xeon).", "relaxation of the lowest candidates by B3LYP-D4 in C-PCM water, in PySCF, 10 runs (27 atoms): 39 to 488 s each on 8 vCPUs (AMD EPYC, Intel Xeon).", "vibrations by B3LYP-D4 in C-PCM water, in PySCF, 15 runs (15 to 27 atoms): 116 to 1,101 s each on 16 vCPUs (AMD EPYC, Intel Xeon).", "search by a learned potential (OrbMol-v2) plus a model of solvation, 3 runs (11 to 15 atoms): 122 to 333 s each on 16 vCPUs (AMD EPYC).", "relaxation of the lowest candidates by B3LYP-D4 in C-PCM water, in PySCF, 5 runs (2 to 15 atoms): 12 to 290 s each on 4 vCPUs (AMD EPYC, Intel Xeon).", "vibrations by B3LYP-D4 in C-PCM water, in PySCF, 4 runs (2 to 12 atoms): 7 to 189 s each on 4 vCPUs (AMD EPYC).", "search by a learned potential (OrbMol-v2) plus a model of solvation, 2 runs (2 to 6 atoms): 11 to 18 s each on 4 vCPUs (AMD EPYC).", "def2-TZVPD single points in PySCF, in four functionals in SMD water, and in ωB97M-V also in C-PCM and a vacuum, 19 runs (2 to 27 atoms): 11 to 1,175 s each on 4 vCPUs (AMD EPYC, Intel Xeon)."]}